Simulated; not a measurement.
{"formula": "V4GaPN2", "space_group": "P-6m2", "property": "Bader charges", "method": {"name": "r²SCAN, with Bader's analysis of the density", "program": "our DFT code", "known_error": "In our tests on over 100 crystals, our DFT code's and VASP's mean charges of an element differed by 0.01 e in the median, and by about 0.3 e at most, in perchlorates, where our DFT code's match a calculation with all the electrons."}, "notes": ["Sites are numbered by element in the order of the structure's list, and are given only where an element's atoms differ by 0.05 e or more.", "A Bader charge is not an oxidation state: in a salt it's usually smaller, and in an alloy it also counts how the atoms share the space.", "Our own script averages the atoms' charges, and gives any maximum of the density on a bond between two like atoms of a non-metal or metalloid to those atoms.", "Electrons between the atoms, as in an electride, count as an atom's unless the density has a maximum there.", "The remaining notes are on the crystal's structure and ground state.", "r²SCAN can give a metal moments that are too large, or that the real one lacks, and can choose the wrong order."], "caution": "The crystal's structure or ground state is in some doubt; see the notes after the results.", "values": {"mean_charges_e": {"V": 1.3, "Ga": -0.64, "P": -1.11, "N": -1.73}, "charges_of_unlike_sites_e": {"V1": 1.37, "V2": 1.23}, "mean_basin_volumes_Å3": {"V": 9.0, "Ga": 18.6, "P": 16.1, "N": 10.0}}, "structure": {"cell": {"a": 2.974, "c": 11.824}, "sites": [["V", "2g", 0, 0, 0.3585], ["V", "2h", "1/3", "2/3", 0.1787], ["Ga", "1a", 0, 0, 0], ["P", "1d", "1/3", "2/3", 0.5], ["N", "2i", "2/3", "1/3", 0.2635]], "relaxed_in": "r²SCAN", "starting_structure": "a calculated one from the Open Quantum Materials Database"}, "ground_state": {"method": "r²SCAN", "program": "our DFT code", "energy_above_hull_meV_per_atom": 101, "magnetic_order": "antiferromagnetic"}, "notes_on_the_results": {"notes": ["The remaining notes are on the crystal's structure and ground state.", "In its magnetic order, a distortion shifts atoms by up to 0.01 Å, which is averaged out in the structure that is given."]}, "run_times": {"this_property": ["Our DFT code, r²SCAN single point with Bader charges (16 atoms, 750 k-points, spin-polarised): 3.1 min on 16 vCPUs (Intel Xeon)."]}}